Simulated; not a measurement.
{"formula": "Hf2TiInC", "space_group": "P4/mmm", "property": "electric field gradients and quadrupole couplings", "method": {"name": "r²SCAN", "program": "dft", "known_error": "In our tests on 74 crystals, none a known magnet or with a U, 83 quadrupole couplings lay typically 10% from the measured ones, but small ones can be far off, and in four salts with nearly degenerate d orbitals Fe's Mössbauer splittings were mostly 1.6 to 3 times too large."}, "notes": ["The gradients are for atoms at rest. Vzz is the tensor's principal value of largest size. A coupling is the size of eQVzz/h, for the isotope's tabulated quadrupole moment Q (Stone, IAEA, INDC(NDS)-0833, 2021).", "Spin–orbit coupling is left out, which can move the gradients at and beside Hf and In. In our tests it moved some heavy elements' by next to nothing, and Bi's in Bi₂Se₃ by over half.", "The gradients are those of the magnetic state, whose order, uneven filling of the orbitals or slight distortion can give a site a gradient or an asymmetry that the structure's symmetry forbids. Where it makes a site's atoms differ, the largest is given. An NQR line leaves out the hyperfine field of that order, which would split it.", "The remaining notes are on the crystal's structure and ground state.", "r²SCAN can give a metal moments that are too large, or that the real one lacks, and can choose the wrong order."], "caution": "Some of these results are doubtful; see the notes after them.", "values": {"sites": {"Hf": {"Vzz_1e21_V_per_m2": -53.4, "asymmetry": 0.06, "isotope": "177Hf", "quadrupole_coupling_size_MHz": 4355, "highest_NQR_line_MHz": 933}, "Ti": {"Vzz_1e21_V_per_m2": -12.2, "asymmetry": 0.0, "isotope": "49Ti", "quadrupole_coupling_size_MHz": 73.0, "highest_NQR_line_MHz": 15.6}, "In": {"Vzz_1e21_V_per_m2": -2.7, "asymmetry": 0.0, "Vzz_axis": "along c", "isotope": "115In", "quadrupole_coupling_size_MHz": 50.3, "highest_NQR_line_MHz": 8.39}, "C": {"Vzz_1e21_V_per_m2": -0.5, "asymmetry": 0.0}}}, "structure": {"cell": {"a": 4.513, "c": 4.236}, "sites": [["Hf", "2e", 0, 0.5, 0.5], ["Ti", "1a", 0, 0, 0], ["In", "1c", 0.5, 0.5, 0], ["C", "1b", 0, 0, 0.5]], "relaxed_in": "r²SCAN", "starting_structure": "a calculated one from the Alexandria database"}, "ground_state": {"method": "r²SCAN", "program": "dft", "energy_above_hull_meV_per_atom": 71, "magnetic_order": "antiferromagnetic", "kind_of_order_is_decided_in_this_method": false}, "notes_on_the_results": {"notes": ["By Löwdin's projections, In's p orbital along the axis of Vzz holds 0.90 electrons, and the two across it 0.91 each on average. These counts move charge from anions to cations, so they compare only between sites with like neighbours, and to about 0.03 electron. In our tests an imbalance of under 0.2 electron followed the gradient poorly.", "At Hf, Ti and C, a coarser mesh of k-points may change the gradient by up to a quarter, or by 0.04 × 10²¹ V/m² where it is small.", "The remaining notes are on the crystal's structure and ground state.", "The magnetic order is undecided, since the lowest states are too close to rank with confidence."]}, "run_times": {"this_property": ["r²SCAN single point with electric field gradients, 2 runs (10 atoms, spin-polarised): 25 s (1,078 k-points) and 54 s (2,268 k-points) on 16 vCPUs (AMD EPYC).", "r²SCAN single point (10 atoms, 504 k-points, spin-polarised): 51 s on 4 vCPUs (AMD EPYC).", "Together these used 24 vCPU-minutes."]}}